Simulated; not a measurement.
{"formula": "RaAtF", "space_group": "P4/nmm", "property": "effective masses", "method": {"name": "r²SCAN+rVV10 without spin–orbit coupling or phonons, as the bare bands' conductivity masses, averaged over each edge's carriers at 300 K", "program": "The DFT code and BoltzTraP2 26.3.1", "known_error": "Without spin–orbit coupling, masses in compounds of Tl, Pb, Bi, Po or At can be far off, and in our tests on two lead chalcogenides were about four times the measured ones or more."}, "notes": ["A carrier's mass is the harmonic mean over directions.", "The distance to the next band is the least at one k-point, among the states within 0.1 eV of the edge.", "Spin–orbit coupling on its heavy atoms can change the masses markedly.", "Spin–orbit coupling splits a degenerate valence top, and can make the holes' density-of-states mass lighter.", "The remaining notes are on the crystal's structure and ground state.", "Nearly all the compounds of At and Ra from which the hull is built are copies of like elements' compounds, so a missing competing phase is likelier than usual.", "Spin–orbit coupling, left out unless a result names it, is strong in At. In our r²SCAN tests it raised four astatides' formation energies by 0.2 eV per At atom, lowered KAtF₄'s by as much, and narrowed the astatides' gaps by up to 0.9 eV.", "The gap in r²SCAN+rVV10 is typically 20 to 30% too narrow, by our tests.", "With spin–orbit coupling a gap in r²SCAN+rVV10 is usually too narrow, so it needn't be nearer the real one than the gap without."], "values": {"electron_mass_mₑ": 0.22, "electron_masses_by_direction_mₑ": {"in the ab plane": 0.23, "along c": 0.21}, "electron_density_of_states_mass_mₑ": 0.22, "effective_density_of_conduction_states_at_300_K_per_cm3": 2.6e+18, "conduction_bottom_at": "Γ", "distance_to_the_next_conduction_band_eV": 0.35, "hole_mass_mₑ": 1.5, "hole_masses_by_direction_mₑ": {"in the ab plane": 1.1, "along c": 29}, "hole_density_of_states_mass_mₑ": 3.6, "effective_density_of_valence_states_at_300_K_per_cm3": 1.7e+20, "valence_top_at": "Γ", "distance_to_the_next_valence_band_eV": 0.0}, "structure": {"origin_choice": 2, "cell": {"a": 4.852, "c": 8.17}, "sites": [["Ra", "2c", 0.25, 0.25, 0.1632], ["At", "2c", 0.25, 0.25, 0.6523], ["F", "2a", 0.75, 0.25, 0]], "relaxed_in": "r²SCAN+rVV10", "starting_structure": "a guess, made by putting other elements into another crystal's structure, with its cell estimated from like compounds, by learned potentials and a fit to DFT's volumes"}, "ground_state": {"method": "r²SCAN+rVV10", "program": "dft", "energy_above_hull_meV_per_atom": 0, "magnetic_order": "none"}, "notes_on_the_results": {"notes": ["Two bands meet at the valence top, to within 5 meV."]}, "run_times": {"this_property": ["r²SCAN+rVV10 single point with band energies, 4 runs (6 atoms, 75 k-points): from 17 s (bands at 1 k-point) to 34 s (bands at 94 k-points) on 4 vCPUs (Intel Xeon), summing to 1.8 min.", "r²SCAN+rVV10 single point with band energies, 3 runs (6 atoms, 75 k-points): from 12 s (bands at 137 k-points) to 36 s (bands at 320 k-points) on 16 vCPUs (Intel Xeon), summing to 71 s.", "BoltzTraP2, band interpolation and Boltzmann transport (6 atoms, 5 bands, 330 irreducible k-points): 9 s on 4 vCPUs (AMD EPYC).", "Together these used 27 vCPU-minutes."]}}